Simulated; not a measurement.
{"formula": "TiO2", "space_group": "Pbcn", "property": "point defect", "of": {"defect": "C on O's site"}, "method": {"name": "HSE06 supercell at one k-point, with the atoms held where r²SCAN left them after a search in PBEsol, and corrected for its size", "program": "VASP 6.6.1, with our DFT code for the band gap and the permittivities, and pydefect 0.10.1 for the correction", "known_error": "Only two deep acceptors' levels were checked, which were 0.06 and 0.13 eV deeper than measured."}, "notes": ["Charges from +4 to −2 were calculated, in a supercell of 96 atoms whose images lie 10.6 Å apart. There, at one mean-value k-point, away from Γ, VASP relaxed 22 defect structures with PBEsol, and then, with r²SCAN, the best at each charge that the defect held. A relaxation stops, often at its first step in the second functional, once it is predicted to gain under 4 meV more in the first or 8 meV in the second, and that gain is counted. One that runs out of steps may have up to 50 meV left. The size correction (after Kumagai and Oba) uses a static permittivity of 31 to 88 by axis.", "In such a compound of Ti, HSE06's gap may be too wide as well as too narrow, and the levels' depths err with it.", "The remaining notes are on the crystal's structure and ground state.", "A real form can lie above another if it is made at high pressure or temperature. DFT can also misrank two forms, as r²SCAN puts rutile above anatase, and hcp Co above bcc.", "In a wide-gap oxide of Ti, V, Nb, Ta, Mo or W, the gap in r²SCAN is typically 0 to 15% below the measured edge of absorption, by our tests."], "caution": "Some of these results are doubtful; see the notes after them.", "values": {"host_band_gap_eV": 4.19, "stable_charges": [4, 2, 0, -2], "further_charges_may_be_stable": true, "transition_levels": [{"charges": "+4/+2", "above_valence_band_eV": 3.03, "below_conduction_band_eV": 1.16}, {"charges": "+2/0", "above_valence_band_eV": 3.04, "below_conduction_band_eV": 1.15}, {"charges": "0/-2", "above_valence_band_eV": 3.07, "below_conduction_band_eV": 1.12}]}, "structure": {"cell": {"a": 4.545, "b": 5.513, "c": 4.894}, "sites": [["Ti", "4c", 0, 0.1757, 0.25], ["O", "8d", 0.2289, 0.1182, 0.5808]], "relaxed_in": "r²SCAN", "starting_structure": "a measured one from the Crystallography Open Database"}, "ground_state": {"method": "r²SCAN", "program": "our DFT code", "energy_above_hull_meV_per_atom": 8, "magnetic_order": "none"}, "notes_on_the_results": {"notes": ["VASP then ran HSE06 on seven of the defect's structures and on the perfect cell, with the atoms held. Those are the states that were stable in r²SCAN or might become so, and the hybrid hasn't tested any other charge. The valence-band top is the perfect cell's highest level, moved by r²SCAN's step from its k-point to the true top, and the gap of 4.2 eV is HSE06's by our DFT code.", "As the Fermi level rises through the gap, the defect's charge goes from +4 to +2, then 0, then −2. (+4/+2) lies 3.03 eV above the valence-band top and 1.16 eV below the conduction-band bottom. It takes more than one electron at once, but there the charge +3 lies 0.07 eV higher, so near that a negative U isn't shown. (+2/0) lies 3.04 eV above the valence-band top and 1.15 eV below the conduction-band bottom. It takes more than one electron at once (negative U), and there the charge +1 lies 0.30 eV higher. (0/−2) lies 3.07 eV above the valence-band top and 1.12 eV below the conduction-band bottom. It takes more than one electron at once (negative U), and there the charge −1 lies 0.31 eV higher.", "Counting from the valence-band top, the study from r²SCAN's energies, in the same gap, has (+4/−2) at 2.86 eV.", "At a charge of −2, it has 3 Ti at 1.92 Å, where O had 3 Ti at 1.87 to 2.10 Å. At a charge of 0, it has 1 O at 1.42 Å and 3 Ti at 2.05 to 2.09 Å, where O had 3 Ti at 1.87 to 2.10 Å, and lies 0.7 Å off the site. At a charge of +2, it has 2 O at 1.37 to 1.42 Å and 2 Ti at 2.06 to 2.16 Å, where O had 3 Ti at 1.87 to 2.10 Å (of which 1 Ti is now 3.84 Å away), and lies 1.7 Å off the site, and one Ti atom has moved 0.9 Å away from the defect's site. At a charge of +4, it has 2 O at 1.32 Å, where O had 3 Ti at 1.87 to 2.10 Å (of which 3 Ti are now 2.44 to 3.03 Å away), and lies 1.4 Å off the site, and one O atom has moved 0.8 Å towards the defect's site.", "At a charge of +3, HSE06 leaves a force of 0.7 eV/Å, net of any in the perfect cell, on an atom of a localised state that misses being stable by 0.07 eV, so that state might gain up to some tenths of an eV by relaxing.", "No charge more positive than +4 was calculated, though it may reach one, so a level may be missing. Only the nearest neighbours are listed, so longer bonds may be left out.", "The remaining notes are on the crystal's structure and ground state.", "The crystal lies 8 meV per atom above another structure of this formula, a measured one (COD 7206075) in space group I4_1/amd."]}, "run_times": {"this_property": ["Our DFT code, r²SCAN single point (12 atoms, 72 k-points): 7 s on 4 vCPUs (AMD EPYC).", "Our DFT code, HSE06 single point with band energies (12 atoms, 54 k-points, bands at 4 k-points): 35 s on 16 vCPUs (AMD EPYC).", "Our DFT code, r²SCAN single point with band energies (12 atoms, 192 k-points, bands at 4 k-points): 8 s on 4 vCPUs (AMD EPYC).", "Our DFT code, r²SCAN DFPT Γ-point phonons, permittivity and Born charges with their ground state (12 atoms, 72 k-points, further k-points of its own for the field's response): 19 s on 16 vCPUs (AMD EPYC).", "pydefect, finite-size charge corrections, 30 runs: 2 to 3 s each on 4 vCPUs (AMD EPYC), summing to 67 s.", "Its runs, timed or not, include those on the perfect crystal, and the semilocal search for the defect's structures."]}}